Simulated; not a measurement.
{"material": "amorphous SiO₂/largely crystalline HfO₂ with an oxide layer of 75% B and 25% Hg", "family": "dipole layers between amorphous silica and largely crystalline hafnia", "design": {"dopant": "Hg", "codopant": "B", "share": 75}, "added_cations_1e14_per_cm2": {"B": 5.44, "Hg": 1.81}, "method": "Learned potentials made this structure. NEP89 quenched the two films, and PET-MAD relaxed them, and then, with every mass set to 25 u, melted the middle of the stack at 5000 K, held it at 3200 K for 4.5 ps, cooled it to 1400 K in 9 ps and then to 100 K, and relaxed it. r²SCAN at 500 eV (PAW, Γ point, dipole correction) then relaxed it for up to 12 steps, towards 0.12 eV/Å. Atoms tagged 0 stayed where the potentials put them, and those tagged 2 moved as one body. The undoped stacks' and crystalline oxides' values were calculated beforehand in the DFT code, with the same PAW files. A threshold shift is the vacuum step of a blank, which is the same stack with a layer of HfO₂, less this stack's.", "check_against_measurements": "This method missed its check: for six elements, differences between mean shifts were 0.32 V off, where 0.25 was allowed and predicting no change gives 0.44. That supports a large change's direction, and not its size. The other quantities are unchecked. No measured shift was compared for B. No measured shift was compared for Hg.", "limits": "There is no silicon channel, gate metal or fixed charge, and the layer was put at the interface by hand. The potentials have no explicit long-range electrostatics. PET-MAD's energies favour large dipoles more than r²SCAN's do, so it probably exaggerates differences between layers. The slab's free faces can set its gap. The melt's height is fixed by an assumed volume for each oxide, which the added thickness mostly repeats.", "note": "This is one small glass. Its step scatters from glass to glass by 0.6 to 1.2 V, depending on the layer, so only the mean of many is a prediction. A state's shares are as the DFT code divides it among the atoms, and another division would give other shares.", "zero_of_the_shifts": "The blank only adds HfO₂ to HfO₂, which should shift nothing, yet its vacuum step lies 0.26 ± 0.05 V from that of the stack with no layer, for an unknown cause. So the zero of these shifts is unsure by about that much, and those from the blank were mostly more negative than the measured ones.", "threshold_shift_of_all_cells_V": {"mean": -0.563, "standard_error": 0.1, "cells": 96, "mean_from_the_stack_with_no_layer": -0.303}, "r2SCAN": {"vacuum_step_hafnia_less_silica_eV": -1.425, "slab_gap_eV": 3.219, "highest_filled_state_shares": {"O": 0.95, "Si": 0.0, "Hf": 0.04, "B": 0.01, "Hg": 0.0}, "lowest_empty_state_shares": {"O": 0.5, "Si": 0.04, "Hf": 0.03, "B": 0.01, "Hg": 0.43}, "threshold_shift_V": -0.47, "largest_force_left_eV_per_angstrom": 0.102, "dopants": {"B": {"effective_coordination_number": 2.93, "oxygen_bond_angstrom": 1.369, "share_of_its_oxygens_on_Si": 0.12, "share_of_its_oxygens_on_Hf": 0.82}, "Hg": {"effective_coordination_number": 2.45, "oxygen_bond_angstrom": 2.103, "share_of_its_oxygens_on_Si": 0.4, "share_of_its_oxygens_on_Hf": 0.8}}, "Si_O_Si_bridges": 43, "oxygens_on_one_Si": 10, "O_O_bonds": 0}, "structure_from_the_learned_potentials": {"cell_angstrom": [10.5, 10.5, 29.0], "elements": "O O O O Si Si O Si Si Si Si O O Si O O O O Si O O O Si O O O Si Si O Si Si Si Si O O O O Si O O O Si O Si O O O O Si O O O O O O Si Si O Si O O O O O Si O O O O Si O O Hf O O O O O O O O O O O O O O Hf O Hf O Hf O O Hf O O O O O Hf Hf O Hf O O O O O Hf O Hf Hf Hf O Hf O Hf O Hf O O O O O O Hf Hf Hf O Hf O O O Hf Hf Hf O O O O Hf Hf O O B O B B O O Hg B Hg B B O O O O O O O", "tags": "1110011010111111010010010010010001010111011110111000001101001110101001011121111211222112221122121211212122222221122212121212111222121121211211121111111111111111111", "positions_angstrom": [[9.387, 8.052, 11.681], [2.805, 0.704, 15.164], [9.541, 7.526, 14.274], [1.158, 9.436, 7.314], [10.282, 9.322, 8.121], [6.522, 0.61, 12.959], [2.223, 2.875, 13.652], [3.871, 9.848, 6.629], [8.855, 7.136, 12.899], [7.702, 5.45, 6.58], [3.626, 0.266, 9.504], [4.999, 7.349, 11.097], [0.794, 6.81, 10.164], [6.36, 5.841, 13.597], [3.798, 8.357, 13.025], [9.137, 5.595, 12.239], [6.388, 6.367, 6.381], [1.371, 9.016, 11.58], [8.786, 3.986, 8.973], [4.925, 8.612, 6.459], [10.251, 4.615, 9.105], [4.45, 1.598, 8.95], [5.206, 7.167, 7.142], [2.354, 0.598, 12.627], [5.641, 7.363, 8.707], [8.546, 9.056, 5.541], [3.463, 6.929, 13.775], [4.771, 2.083, 7.437], [7.656, 3.997, 5.846], [1.059, 5.236, 9.784], [1.164, 9.407, 5.703], [3.706, 4.853, 8.037], [9.131, 0.048, 5.944], [4.75, 5.064, 9.349], [3.899, 6.18, 7.101], [8.241, 3.664, 10.469], [9.299, 10.493, 7.573], [7.828, 4.857, 11.492], [10.438, 0.829, 11.596], [5.897, 1.8, 11.996], [9.624, 7.906, 7.66], [1.403, 0.143, 11.397], [1.369, 4.426, 11.133], [9.697, 1.444, 12.927], [4.24, 9.877, 10.706], [0.422, 7.996, 5.294], [2.14, 0.685, 10.047], [7.02, 5.906, 10.554], [5.588, 6.363, 9.952], [3.931, 3.467, 7.205], [6.352, 2.299, 7.305], [4.395, 0.877, 6.394], [0.125, 0.099, 5.237], [2.744, 9.601, 5.444], [4.779, 5.98, 13.516], [1.847, 1.233, 14.044], [9.46, 7.758, 6.024], [7.232, 7.112, 13.104], [7.792, 2.586, 6.651], [8.871, 6.288, 5.804], [5.771, 0.742, 14.38], [6.806, 4.521, 12.712], [6.137, 9.611, 12.359], [8.246, 1.367, 5.661], [4.813, 8.811, 11.806], [8.867, 2.793, 7.862], [0.062, 4.972, 14.813], [2.251, 5.004, 8.736], [7.91, 5.144, 8.186], [0.229, 8.183, 10.797], [3.472, 9.816, 8.216], [10.358, 9.306, 9.69], [9.77, 8.315, 16.127], [3.263, 2.358, 20.161], [1.472, 9.34, 23.76], [3.083, 9.314, 20.097], [6.858, 5.515, 15.114], [6.238, 6.725, 19.294], [1.244, 7.534, 18.924], [6.714, 5.841, 23.763], [3.365, 7.174, 15.394], [0.669, 6.646, 16.467], [1.786, 7.589, 21.943], [9.53, 9.344, 23.71], [9.526, 5.849, 23.718], [8.275, 9.716, 16.159], [0.758, 5.109, 19.27], [5.567, 0.592, 23.332], [4.317, 4.099, 21.75], [8.159, 5.845, 22.241], [3.466, 0.174, 17.872], [9.542, 0.647, 19.676], [4.316, 0.592, 21.745], [7.042, 4.094, 21.947], [2.1, 5.846, 18.105], [7.041, 0.593, 21.947], [6.54, 0.762, 17.034], [4.272, 5.852, 23.708], [8.324, 5.766, 19.999], [6.952, 3.466, 16.254], [5.57, 4.093, 23.335], [4.636, 0.513, 16.012], [7.04, 7.594, 21.95], [0.966, 4.391, 13.03], [1.79, 0.592, 21.943], [9.569, 0.593, 21.757], [9.528, 2.343, 23.712], [6.715, 9.344, 23.763], [1.787, 4.096, 21.938], [2.904, 9.341, 22.227], [4.273, 9.344, 23.7], [7.266, 2.525, 18.18], [1.946, 9.312, 18.194], [0.324, 0.591, 23.338], [9.568, 4.096, 21.758], [5.566, 7.593, 23.336], [8.632, 0.884, 17.853], [0.325, 4.092, 23.339], [3.464, 5.836, 19.94], [0.322, 7.59, 23.341], [8.521, 9.334, 20.163], [1.471, 5.838, 23.761], [8.931, 3.697, 17.917], [1.471, 2.345, 23.754], [5.612, 9.494, 19.578], [5.585, 2.145, 19.237], [4.489, 3.884, 19.707], [2.907, 5.843, 22.23], [8.157, 9.343, 22.239], [4.274, 2.344, 23.699], [9.876, 3.826, 19.637], [6.715, 2.343, 23.759], [0.366, 9.729, 19.328], [4.743, 8.992, 16.088], [8.159, 2.343, 22.238], [9.791, 7.846, 19.572], [2.906, 2.345, 22.225], [0.85, 9.365, 16.572], [8.226, 2.324, 20.085], [9.569, 7.59, 21.757], [9.043, 7.614, 17.824], [4.636, 7.807, 19.652], [4.379, 0.541, 19.618], [4.316, 7.592, 21.747], [4.335, 2.458, 16.53], [0.854, 5.447, 15.884], [9.856, 3.054, 12.962], [7.795, 0.167, 16.948], [6.204, 4.539, 15.841], [3.621, 4.26, 17.949], [6.501, 4.43, 19.037], [4.178, 2.504, 12.748], [4.196, 3.732, 16.795], [8.928, 4.024, 15.616], [7.056, 5.658, 19.397], [3.95, 7.966, 16.34], [8.173, 0.862, 13.048], [3.537, 7.682, 17.71], [4.892, 4.701, 16.071], [2.179, 6.03, 13.352], [0.234, 1.004, 14.176], [0.338, 2.136, 19.619], [1.745, 4.635, 16.458]]}, "structure_after_r2SCAN": {"cell_angstrom": [10.5, 10.5, 29.0], "elements": "O O O O Si Si O Si Si Si Si O O Si O O O O Si O O O Si O O O Si Si O Si Si Si Si O O O O Si O O O Si O Si O O O O Si O O O O O O Si Si O Si O O O O O Si O O O O Si O O Hf O O O O O O O O O O O O O O Hf O Hf O Hf O O Hf O O O O O Hf Hf O Hf O O O O O Hf O Hf Hf Hf O Hf O Hf O Hf O O O O O O Hf Hf Hf O Hf O O O Hf Hf Hf O O O O Hf Hf O O B O B B O O Hg B Hg B B O O O O O O O", "tags": "1110011010111111010010010010010001010111011110111000001101001110101001011121111211222112221122121211212122222221122212121212111222121121211211121111111111111111111", "positions_angstrom": [[9.47, 8.016, 11.8], [2.895, 0.699, 15.245], [9.621, 7.346, 14.369], [1.158, 9.436, 7.314], [10.282, 9.322, 8.121], [6.578, 0.529, 13.059], [2.288, 2.813, 13.664], [3.871, 9.848, 6.629], [8.916, 7.054, 12.975], [7.702, 5.45, 6.58], [3.654, 0.249, 9.522], [5.008, 7.327, 11.111], [0.782, 6.775, 10.169], [6.408, 5.764, 13.658], [3.832, 8.297, 13.07], [9.161, 5.538, 12.259], [6.388, 6.367, 6.381], [1.445, 8.948, 11.535], [8.786, 3.986, 8.973], [4.925, 8.612, 6.459], [10.256, 4.592, 9.115], [4.45, 1.598, 8.95], [5.206, 7.167, 7.142], [2.397, 0.484, 12.719], [5.641, 7.363, 8.707], [8.546, 9.056, 5.541], [3.503, 6.865, 13.83], [4.771, 2.083, 7.437], [7.656, 3.997, 5.846], [1.065, 5.206, 9.8], [1.164, 9.407, 5.703], [3.706, 4.853, 8.037], [9.131, 0.048, 5.944], [4.764, 5.062, 9.339], [3.899, 6.18, 7.101], [8.23, 3.657, 10.462], [9.299, 10.493, 7.573], [7.833, 4.846, 11.492], [10.488, 0.714, 11.69], [5.97, 1.749, 12.132], [9.624, 7.906, 7.66], [1.466, 0.077, 11.457], [1.381, 4.404, 11.153], [9.755, 1.373, 13.004], [4.292, 9.856, 10.721], [0.422, 7.996, 5.294], [2.187, 0.666, 10.117], [7.035, 5.913, 10.563], [5.6, 6.359, 9.952], [3.931, 3.467, 7.205], [6.352, 2.299, 7.305], [4.395, 0.877, 6.394], [0.125, 0.099, 5.237], [2.744, 9.601, 5.444], [4.832, 5.936, 13.584], [1.915, 1.182, 14.114], [9.46, 7.758, 6.024], [7.294, 7.044, 13.203], [7.792, 2.586, 6.651], [8.871, 6.288, 5.804], [5.819, 0.622, 14.48], [6.817, 4.487, 12.706], [6.165, 9.557, 12.409], [8.246, 1.367, 5.661], [4.834, 8.778, 11.841], [8.867, 2.793, 7.862], [0.197, 4.735, 14.94], [2.251, 5.004, 8.736], [7.91, 5.144, 8.186], [0.242, 8.151, 10.808], [3.472, 9.816, 8.216], [10.331, 9.26, 9.698], [9.873, 8.078, 16.261], [3.359, 2.129, 20.314], [1.575, 9.098, 23.925], [3.167, 9.083, 20.247], [6.908, 5.354, 15.155], [6.304, 6.459, 19.497], [1.343, 7.306, 19.078], [6.817, 5.6, 23.927], [3.399, 7.078, 15.457], [0.732, 6.401, 16.61], [1.889, 7.348, 22.108], [9.632, 9.103, 23.875], [9.629, 5.607, 23.882], [8.383, 9.493, 16.297], [0.844, 4.846, 19.368], [5.67, 0.35, 23.496], [4.42, 3.858, 21.915], [8.262, 5.604, 22.406], [3.534, -0.025, 18.014], [9.618, 0.413, 19.837], [4.419, 0.35, 21.91], [7.145, 3.852, 22.112], [2.201, 5.625, 18.255], [7.144, 0.352, 22.111], [6.636, 0.566, 17.11], [4.375, 5.61, 23.873], [8.419, 5.523, 20.156], [7.056, 3.378, 16.41], [5.673, 3.852, 23.499], [4.7, 0.371, 16.125], [7.143, 7.352, 22.114], [1.009, 4.321, 13.059], [1.892, 0.35, 22.108], [9.672, 0.352, 21.921], [9.631, 2.102, 23.876], [6.818, 9.102, 23.928], [1.89, 3.854, 22.102], [3.007, 9.1, 22.392], [4.376, 9.103, 23.865], [7.335, 2.297, 18.312], [2.029, 9.087, 18.328], [0.427, 0.35, 23.502], [9.671, 3.854, 21.922], [5.669, 7.351, 23.5], [8.688, 0.633, 18.025], [0.428, 3.851, 23.503], [3.529, 5.606, 20.12], [0.425, 7.349, 23.506], [8.616, 9.097, 20.329], [1.574, 5.597, 23.926], [9.022, 3.435, 18.07], [1.574, 2.104, 23.919], [5.68, 9.247, 19.703], [5.683, 1.894, 19.413], [4.582, 3.646, 19.874], [3.01, 5.602, 22.394], [8.26, 9.102, 22.404], [4.377, 2.103, 23.864], [9.96, 3.582, 19.798], [6.818, 2.102, 23.923], [0.447, 9.503, 19.454], [4.786, 8.851, 16.206], [8.262, 2.102, 22.402], [9.889, 7.622, 19.721], [3.009, 2.103, 22.39], [0.954, 9.13, 16.689], [8.309, 2.09, 20.24], [9.672, 7.349, 21.922], [9.149, 7.4, 17.973], [4.713, 7.565, 19.808], [4.456, 0.305, 19.768], [4.419, 7.35, 21.912], [4.511, 2.284, 16.769], [1.0, 5.228, 15.995], [9.923, 2.979, 12.972], [7.883, -0.054, 17.075], [6.273, 4.386, 15.908], [3.796, 4.131, 18.095], [6.6, 4.175, 19.221], [4.246, 2.432, 12.862], [4.319, 3.575, 16.934], [9.044, 3.899, 15.812], [7.143, 5.405, 19.581], [4.0, 7.811, 16.44], [8.232, 0.779, 13.155], [3.625, 7.469, 17.81], [4.945, 4.503, 16.101], [2.218, 5.969, 13.4], [0.3, 0.972, 14.265], [0.417, 1.901, 19.8], [1.957, 4.467, 16.537]]}, "run_times": ["melt and quench of 2 cells with the learned potential PET-MAD, 64 runs (163 atoms): 2,008 to 6,392 s each on 4 vCPUs (AMD EPYC, Intel Xeon).", "r²SCAN relaxation, 120 runs (163 atoms): 135 to 1,587 s each on 16 vCPUs (AMD EPYC, Intel Xeon).", "HSE06 single point, 3 runs (163 atoms): 745 to 1,022 s each on 16 vCPUs (Intel Xeon)."]}